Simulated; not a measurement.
{"formula": "CaZn6Al", "space_group": "P4/mmm", "property": "optical response and colour of a metal", "method": {"name": "r²SCAN", "program": "dft", "known_error": "In our tests on 21 metals, its reflectance near 633 nm missed the measured one by 4 percentage points in the median, but by 19 to 28 in copper, TiN and AuAl₂, and in an earlier test by 38 in VN."}, "notes": ["The spectrum is that of independent particles, without local fields or spin–orbit coupling. The free electrons' damping isn't calculated, but taken as 0.1 eV. The transitions between bands are smeared by 0.1 eV, and their lifetimes, which would smooth peaks and dips, are left out.", "A reflectance is a flat surface's at normal incidence, and the colour is that of its mirror reflection in daylight. They and ε are means over polarisations. The film is free-standing and has that mean ε, and the sunlight is AM1.5G. The sphere is far smaller than the wavelength, and a value for a range is a mean over photon energy. The dip is the lowest clear local minimum from 390 to 750 nm, and its place is only rough.", "The lowest plasmon is taken as the first energy at which ε₁ rises through zero with an ε₂ under 2, or under 5 if that zero is sharp. The strongest peak of energy loss can lie far higher. Over 8 eV ε₁ often grazes zero, so the plasmon can be many eV wide, and another zero could have counted. Its energy hasn't been tested against measurement."], "structure": {"cell": {"a": 4.177, "c": 8.304}, "sites": [["Ca", "1a", 0, 0, 0], ["Zn", "2h", 0.5, 0.5, 0.1479], ["Zn", "4i", 0, 0.5, 0.3211], ["Al", "1b", 0, 0, 0.5]], "relaxed_in": "r²SCAN", "starting_structure": "a calculated one from the Alexandria database"}, "values": {"unscreened_plasma_energy_of_free_electrons_eV": 6.96, "least_unscreened_plasma_energy_over_polarisations_eV": 5.87, "polarisation_of_plasmon_and_onset": "across c", "lowest_plasmon_eV": 12.0, "interband_onset_eV": null, "reflectance_percent": {"450 nm": 66, "550 nm": 68, "633 nm": 76, "650 nm": 75}, "permittivity_at_633_nm": {"ε1": -17, "ε2": 17}, "dip_in_reflectance": {"wavelength_nm": 520, "reflectance_percent": 61}, "interband_ε2": {"0.5 eV": 89, "0.75 eV": 55, "1 eV": 38, "1.25 eV": 29, "1.5 eV": 23, "2 eV": 16, "3 eV": 13, "5 eV": 3.3}, "plasmonic_quality_−ε1/ε2_at_633_nm": 0.98, "colour_CIELAB": {"L*": 86, "a*": 7, "b*": 3, "C*": 7}, "sunlight_absorbed_by_an_opaque_piece_percent": 23, "daylight_through_a_10_nm_film_percent": 27, "width_of_hyperbolic_range_eV": 0.0, "absorption_of_a_small_sphere_in_water_um2_per_um3": {"400 to 700 nm": 14, "700 to 1350 nm": 2.7}, "mean_interband_ε2_from_800_to_2500_nm": 43}, "ground_state": {"method": "r²SCAN", "program": "dft", "energy_above_hull_meV_per_atom": 134, "magnetic_order": "none"}, "notes_on_the_results": {"notes": ["The free electrons' plasma energy is 6.96 eV (7.4 across c and 5.9 along c). The plasmon is given for light polarised across c, where the crystal conducts best. With the transitions between bands, the lowest plasmon lies at 12.00 eV, where that polarisation's ε₁ rises through zero and ε₂, with the free electrons' part, is 0.53.", "Up to 8 eV, the mean ε₂ of the transitions between bands has a local peak of 14 at 2.7 eV. For light polarised across c, the ε₂ of the transitions between bands is already over 1 at 0.3 eV, the lowest energy that is looked at, so no onset is given. A clear window, in which it stays under 1 just above the plasmon, is looked for only where the plasmon lies under 5 eV.", "At 633 nm, depending on the polarisation, it reflects 72% across c and 82% along c, a contrast of 10 points.", "Between 0.5 and 5 eV, a small sphere of it in water absorbs with its most prominent peak at 2.28 eV, where its cross-section for each volume is 19 μm² per μm³ and ε is −3.3 + 7.1i for the polarisation that absorbs most. By 5 eV that cross-section has risen further, to 130. The sphere's plasmon needs ε₁ near −3.5 and a small ε₂.", "From 2.36 eV to 2.58 eV, ε₁ is negative for one polarisation and positive for another. But to count as hyperbolic it has to be larger in size than ε₂ in both, and no such range is 0.05 eV wide. Within that stretch it comes nearest at 2.44 eV, where ε is −12 + 13i across c and 1.9 + 13i along c."]}, "run_times": {"this_property": ["r²SCAN single point with independent-particle optics (8 atoms, 432 k-points, 93 bands, k·p interpolation between the k-points): 67 s on 4 vCPUs (Intel Xeon)."]}}